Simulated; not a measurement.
{"formula": "V", "space_group": "Im-3m", "property": "surface energy and work function", "of": {"face": "(2 1 1)", "termination": "half a plane of V, with V at 1.22 Å beneath it as cut"}, "method": {"name": "r²SCAN on a slab", "program": "dft", "known_error": "In our r²SCAN tests, work functions were 0.2 eV too low on average and up to 0.7 (37 faces of 16 crystals), and five elements' mean surface energies within 21% of measurement; compounds' are untested."}, "notes": ["The surface stress is rough: in our test on one face of a metal, it went from 0.8 to 1.9 N/m with the mesh and the thickness.", "The cut leaves half of one plane on each side, and a face that ends in a whole plane can have very different values. The measurements needn't be of this ending.", "The cut breaks 73.4 V–V (2.58 to 2.98 Å) bonds per nm², for the two new faces together.", "The slab is bare and stoichiometric. A learned potential (PET-OMat) chose its cut and starting positions, from which r²SCAN relaxed it. A reconstruction may have been missed, and no other thickness was tried."], "values": {"surface_energy_J_per_m2": 2.89, "work_function_eV": 4.21, "tensile_surface_stress_averaged_over_directions_N_per_m": 2.0, "outer_atoms_move_out_from_slab_middle_A": {"V": -0.26}}, "measured": ["The measured work function is 4.3 ± 0.1 eV, at room temperature, by photoelectric yield, on a polycrystalline film (Eastman, Physical Review B, 1970).", "A measured value depends on the face, and on how clean and flat the surface was.", "Measured on V (bcc, Im-3m): mean surface energy 2.5 J/m².", "Measured on V (bcc, Im-3m): work function 4.3 eV (photoelectric emission).", "Measured on V (Im-3m): work function 4.12 eV (thermionic).", "Measured on V (Im-3m): work function 4.3 eV (bulk)."], "structure": {"cell": {"a": 2.982}, "sites": [["V", "2a", 0, 0, 0]], "relaxed_in": "r²SCAN", "starting_structure": "a measured one from the Crystallography Open Database", "slab": {"atoms": 26, "thickness_A": 15.8, "surface_cell": {"a": 2.58, "b": 8.44, "gamma": 90.0}}}, "ground_state": {"method": "r²SCAN", "program": "dft", "energy_above_hull_meV_per_atom": 0, "magnetic_order": "none"}, "notes_on_the_results": {"notes": ["Another cut of this face gives 2.97 J/m²."]}, "run_times": {"this_property": ["The learned potential PET-OMat, screening and relaxations of candidate slabs, 3 runs (at most 112 atoms): from 19 s (1 face) to 28 s (7 faces) on 16 vCPUs, summing to 68 s.", "r²SCAN relaxation in a fixed cell (7 atoms, 196 k-points, cell with vacuum, 4 steps): 27 s on 4 vCPUs (AMD EPYC).", "r²SCAN relaxation in a fixed cell, 3 runs (cell with vacuum): from 20 s (10 atoms, 169 k-points, 4 steps) to 6.9 min (26 atoms, 70 k-points, 7 steps) on 16 vCPUs, summing to 8.0 min.", "r²SCAN single point, 5 runs: from 20 s (1 atom, 13,671 k-points) to 29 s (10 atoms, 361 k-points, cell with vacuum) on 4 vCPUs, summing to 2.0 min.", "r²SCAN single point, 3 runs: from 22 s (2 atoms, 7,938 k-points) to 1.9 min (26 atoms, 147 k-points, cell with vacuum) on 16 vCPUs, summing to 2.7 min.", "Together these used 3.3 vCPU-hours.", "These runs were for 4 cuts of its faces together."]}}